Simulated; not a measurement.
{"formula": "C18H20N2NiO4", "space_group": "P-1", "property": "band gap", "method": {"name": "HSE06, without phonons or spin–orbit coupling, but for the values that name the coupling", "program": "dft", "known_error": ""}, "notes": ["If this gap lies between the filled and the empty d levels of Ni, HSE06 may overstate it, since in pyrite it sets such levels over 1 eV farther apart than GW does (Zhang and Jiang, 2021, Front. Chem. 9, 747972).", "Coordinates of k are in the reciprocal axes of the conventional cell."], "values": {"band_gap_eV": 3.18, "gap_type": "indirect", "valence_top_at": "zone-boundary point k = (0, 0.5, 0.5)", "conduction_bottom_at": "zone-boundary point k = (0, 0, 0.5)", "least_direct_gap_eV": 3.22, "least_direct_gap_at": "zone-boundary point k = (0, 0, 0.5)", "band_gap_with_spin_orbit_eV": 3.18}, "structure": {"cell": {"a": 6.191, "b": 7.85, "c": 8.48, "alpha": 72.81, "beta": 80.21, "gamma": 85.88}, "sites": [["N", "2i", 0.2089, 0.9093, 0.8563], ["H", "2i", 0.0149, 0.5353, 0.3467], ["H", "2i", 0.0274, 1.0172, 0.7018], ["H", "2i", 0.0684, 0.5642, 0.1298], ["H", "2i", 0.0799, 0.6222, 0.7358], ["H", "2i", 0.2387, 0.3529, 1.0363], ["H", "2i", 0.2842, 0.1836, 0.2592], ["H", "2i", 0.3099, 0.7985, 0.4429], ["H", "2i", 0.3371, 0.367, 0.524], ["H", "2i", 0.458, 0.3558, 0.2512], ["H", "2i", 0.5022, 0.8633, 0.6188], ["Ni", "1a", 0, 0, 0], ["C", "2i", 0.0542, 0.4797, 0.7584], ["C", "2i", 0.2639, 0.3733, 0.7789], ["C", "2i", 0.3345, 0.8184, 0.1835], ["C", "2i", 0.3384, 0.319, 0.9317], ["C", "2i", 0.3928, 0.3282, 0.6444], ["C", "2i", 0.3974, 0.8285, 0.88], ["C", "2i", 0.4102, 0.7642, 0.3381], ["C", "2i", 0.4628, 0.7765, 0.0442], ["C", "2i", 0.4524, 0.2135, 0.2622], ["O", "2i", 0.1466, 0.9081, 0.1758], ["O", "2i", 0.1641, 0.9426, 0.6953]], "relaxed_in": "r²SCAN+rVV10", "starting_structure": "a measured one from the Crystallography Open Database"}, "ground_state": {"method": "r²SCAN+rVV10", "program": "dft", "energy_above_hull_meV_per_atom": 212, "band_gap_eV": 1.76, "magnetic_order": "none"}, "notes_on_the_results": {"notes": ["Spin–orbit coupling doesn't change the gap in r²SCAN on this structure, and so is taken not to change HSE06's.", "The remaining notes are on the crystal's structure and ground state.", "Its volume ends 7% smaller than in the measured structure from which it began. The calculation leaves out thermal and zero-point expansion."]}, "run_times": {"this_property": ["HSE06 single point with band energies (45 atoms, 24 k-points, bands at 5 k-points): 21 s on 16 vCPUs (AMD EPYC).", "r²SCAN single point, 2 runs (45 atoms): 4 s (24 k-points) and 16 s (112 k-points) on 16 vCPUs (AMD EPYC).", "r²SCAN single point with band energies, 2 runs (45 atoms, 24 k-points): 12 s (bands at 53 k-points) and 14 s (bands at 125 k-points) on 16 vCPUs (AMD EPYC).", "r²SCAN+SOC single point with band energies (45 atoms, 24 k-points, with a search for the band edges over many further k-points): 29 s on 16 vCPUs (AMD EPYC).", "Together these used 26 vCPU-minutes.", "Of these, the runs added for a study of the band edges with spin–orbit coupling (methods run: r²SCAN, r²SCAN+SOC) used 20 vCPU-minutes.", "A calculation may also rest on runs that weren't added for it."]}}